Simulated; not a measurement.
{"formula": "Sr3In3Al2", "space_group": "C2/m", "property": "plasma frequency and Fermi velocity", "method": {"name": "r²SCAN", "program": "The DFT code and BoltzTraP2 26.3.1", "known_error": "In our tests on 28 metals, its plasma frequencies missed the measured ones by 13% in the median and were mostly too high, most of all in the magnets Fe and FeSn, at 1.7 and 2.6 times the measured."}, "notes": ["BoltzTraP2 interpolated the bands from 1682 irreducible k-points. The sums over the Fermi surface are at 300 K, without spin–orbit coupling. The plasma frequency is Drude's, unscreened. All electrons are taken to have one mean free path λ, which isn't calculated. Correlations that make electrons heavier are left out."], "values": {"plasma_frequency_eV": 3.44, "rms_fermi_velocity_1e5_m_per_s": 5.59, "resistivity_times_mean_free_path_1e-16_ohm_m2": 24.8, "lowest_plasma_frequency_eV": 3.04, "highest_plasma_frequency_eV": 3.97, "resistivity_times_mean_free_path_along_best_axis_1e-16_ohm_m2": 19.8, "resistivity_times_mean_free_path_along_worst_axis_1e-16_ohm_m2": 29.6}, "structure": {"cell": {"a": 19.21, "b": 4.301, "c": 5.981, "beta": 98.71}, "sites": [["Sr", "2a", 0, 0, 0], ["Sr", "4i", 0.1502, 0, 0.571], ["In", "2d", 0, 0.5, 0.5], ["In", "4i", 0.36, 0, 0.9318], ["Al", "4i", 0.2362, 0, 0.1334]], "relaxed_in": "r²SCAN", "starting_structure": "a calculated one from the Alexandria database"}, "ground_state": {"method": "r²SCAN", "program": "dft", "energy_above_hull_meV_per_atom": 107, "magnetic_order": "none"}, "notes_on_the_results": {"notes": ["The plasma frequency is 3.97 eV along b, 3.23 at 4° from the normal to the bc plane and 3.04 at 4° from c, with a root mean square of 3.44. On their own k-mesh, these sums have 0.44 states per eV and atom at the Fermi level.", "The resistivity times λ is 19.8 × 10⁻¹⁶ Ω m² along b, 27.1 at 36° from the normal to the ab plane and 29.6 at 19° from [10−1], with a harmonic mean of 24.8.", "The remaining notes are on the crystal's structure and ground state.", "Another structure of this formula, one from Alexandria in space group Cmcm, lies 107 meV per atom below the crystal."]}, "run_times": {"this_property": ["r²SCAN single point with band energies, 7 runs (8 atoms, 200 k-points): from 8 s (bands at 95 k-points) to 31 s (bands at 1,682 k-points) on 16 vCPUs (Intel Xeon), summing to 2.2 min.", "BoltzTraP2, band interpolation and Boltzmann transport, 4 runs (8 atoms, 5 bands): from 5 s (95 irreducible k-points) to 17 s (1,682 irreducible k-points) on 4 vCPUs (AMD EPYC), summing to 34 s.", "Together these used 38 vCPU-minutes."]}}